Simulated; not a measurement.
{"formula": "WTeO6", "space_group": "R-3", "property": "relaxed structure and formation energy", "method": {"name": "r²SCAN", "program": "our DFT code", "known_error": "On oxides and halides in our tests, it missed measured formation enthalpies by 0.07 eV per atom and volumes by 1% on average. Its competing phases and elements may have used any of our builds. Put on one zero, their energies agreed within 0.13 meV per atom in nine of ten, but about one magnetic run in fifty ended in another state."}, "notes": ["A learned potential took the relaxation's first steps, and DFT finished it. No distortion of lower symmetry was looked for, except any that an order of spins or orbitals brings, so the crystal may be unstable against one.", "The values with spin–orbit coupling rest on a further run, with no atom moved. All the others leave it out. In our tests on six compounds, our DFT code and VASP differed by 0.01 eV per atom on average in the coupling's effect on the formation energy.", "The hull is built from a list of measured and predicted phases of these elements, in the same method. Most of those were relaxed by a learned potential and then loosely by DFT, which in a few left the potential's cell as it was.", "In our tests the cohesive energies of 22 transition metals missed by 0.4 eV per atom on average, and a compound carries its elements' errors in proportion.", "The formation energy is relative to bcc W, trigonal Te and O₂ molecules.", "The relaxed crystal is itself among the listed phases, one from the Materials Project.", "The gap in r²SCAN is typically 20 to 30% too narrow, by our tests."], "caution": "Some of these results are doubtful; see the notes after them.", "values": {"formation_energy_eV_per_atom": -1.6, "energy_above_hull_meV_per_atom": 22, "cohesive_energy_eV_per_atom": 5.01, "band_gap_eV": 2.42, "gap_is_direct": false, "least_direct_gap_eV": 2.89, "density_g_per_cm3": 6.95, "volume_Å3_per_atom": 12.16, "magnetic_order": "none", "formation_energy_with_spin_orbit_eV_per_atom": -1.584, "band_gap_with_spin_orbit_eV": 2.41, "least_direct_gap_with_spin_orbit_eV": 2.88, "dimensions_of_bonding": 3, "is_polar": false, "nearest_neighbours_Å": {"Te–O": 1.9, "W–O": 1.9}, "neighbours": {"W": "6 O at 1.90 Å [WO₆ octahedron]", "Te": "6 O at 1.90 Å [TeO₆ octahedron]", "O": "1 W at 1.90 Å and 1 Te at 1.90 Å (W–O–Te 148°)"}, "lowest_mixture_of_other_formulas": [{"formula": "TeO3", "space_group": "R-3c", "share_of_atoms": 0.5, "formation_energy_eV_per_atom": -0.932, "structure_is_from": "the Materials Project"}, {"formula": "WO3", "space_group": "Pbcn", "share_of_atoms": 0.5, "formation_energy_eV_per_atom": -2.313, "structure_is_from": "the Materials Project"}], "energy_above_that_mixture_meV_per_atom": 22}, "structure": {"cell": {"a": 5.069, "c": 13.114}, "sites": [["W", "3a", 0, 0, 0], ["Te", "3b", 0, 0, 0.5], ["O", "18f", 0.0003, 0.3964, 0.2504]], "relaxed_in": "r²SCAN", "before_relaxation": {"source": "a calculated one from the Alexandria database", "space_group": "R-3", "cell": {"a": 5.168, "c": 13.291}, "sites": [["W", "3a", 0, 0, 0], ["Te", "3b", 0, 0, 0.5], ["O", "18f", 0.0013, 0.3985, 0.2502]]}}, "notes_on_the_results": {"notes": ["Through its 6 O, W shares corners with 6 Te. Through its 6 O, Te shares corners with 6 W.", "Another structure of this formula, one from the Materials Project in space group P2_1/c, lies 3 meV per atom above the crystal, which counts as a tie, and has nearly the same volume.", "No moments survive from a start with parallel spins.", "The band gap is indirect, from Γ to the zone-boundary point k = (0, 0.5, 1). The least direct gap lies at the zone-boundary point k = (0, 0.5, 1). Here k is in the reciprocal axes of the conventional cell."]}, "run_times": {"relaxation_and_ground_state": ["The learned potential PET-MAD, first guess at the structure, which DFT may not use (8 atoms): 15 s on 4 vCPUs (Intel Xeon).", "Our DFT code, r²SCAN single point, 3 runs (8 atoms): from 5 s (4×4×4 k-mesh) to 12 s (432 k-points) on 4 vCPUs (AMD EPYC), summing to 25 s.", "Our DFT code, r²SCAN relaxation (8 atoms, 98 k-points, 7 steps): 8 s on 4 vCPUs (AMD EPYC).", "Our DFT code, r²SCAN single point with band energies, 2 runs (8 atoms, 98 k-points): 6 s (bands at 10 k-points) and 10 s (bands at 90 k-points) on 4 vCPUs (AMD EPYC).", "Our DFT code, r²SCAN+SOC single point with band energies (8 atoms, 4×4×4 k-mesh, bands at 10 k-points): 10 s on 4 vCPUs (AMD EPYC).", "Together these used 4.9 vCPU-minutes."]}}